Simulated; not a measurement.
{"formula": "LiGdRhSb", "space_group": "F-43m", "property": "Bader charges", "method": {"name": "r²SCAN, with Bader's analysis of the density", "program": "our DFT code", "known_error": "In our tests on over 100 crystals, our DFT code's and VASP's mean charges of an element differed by 0.01 e in the median, and by about 0.3 e at most, in perchlorates, where our DFT code's match a calculation with all the electrons."}, "notes": ["A Bader charge is not an oxidation state: in a salt it's usually smaller, and in an alloy it also counts how the atoms share the space.", "Our own script averages the atoms' charges, and gives any maximum of the density on a bond between two like atoms of a non-metal or metalloid to those atoms.", "The values leave out spin–orbit coupling.", "The remaining notes are on the crystal's structure and ground state.", "r²SCAN can choose the wrong magnetic order, or give one to a crystal that really has none."], "caution": "The crystal's structure or ground state is in some doubt; see the notes after the results.", "values": {"mean_charges_e": {"Li": 0.85, "Gd": 1.33, "Rh": -1.23, "Sb": -0.95}, "mean_basin_volumes_Å3": {"Li": 3.5, "Gd": 17.8, "Rh": 23.1, "Sb": 29.3}}, "structure": {"cell": {"a": 6.657}, "sites": [["Li", "4a", 0, 0, 0], ["Gd", "4c", 0.25, 0.25, 0.25], ["Rh", "4b", 0.5, 0.5, 0.5], ["Sb", "4d", 0.75, 0.75, 0.75]], "relaxed_in": "r²SCAN", "starting_structure": "a calculated one from the Alexandria database"}, "ground_state": {"method": "r²SCAN", "program": "our DFT code", "energy_above_hull_meV_per_atom": 46, "magnetic_order": "antiferromagnetic"}, "notes_on_the_results": {"notes": ["The remaining notes are on the crystal's structure and ground state.", "Without spin–orbit coupling, a narrow gap in r²SCAN of a compound of Sb, Te, Hg or Tl can be too wide as well as too narrow."]}, "run_times": {"this_property": ["Our DFT code, r²SCAN single point with Bader charges (8 atoms, 256 k-points, spin-polarised): 78 s on 4 vCPUs (Intel Xeon)."]}}